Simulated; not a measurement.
{"formula": "Sr3Ag2Zn9", "space_group": "Immm", "property": "Bader charges", "method": {"name": "r²SCAN, with Bader's analysis of the density", "program": "our DFT code", "known_error": "In our tests on over 100 crystals, our DFT code's and VASP's mean charges of an element differed by 0.01 e in the median, and by about 0.3 e at most, in perchlorates, where our DFT code's match a calculation with all the electrons."}, "notes": ["Sites are numbered by element in the order of the structure's list, and are given only where an element's atoms differ by 0.05 e or more.", "A Bader charge is not an oxidation state: in a salt it's usually smaller, and in an alloy it also counts how the atoms share the space.", "Our own script averages the atoms' charges, and gives any maximum of the density on a bond between two like atoms of a non-metal or metalloid to those atoms.", "Electrons between the atoms, as in an electride, count as an atom's unless the density has a maximum there."], "values": {"mean_charges_e": {"Sr": 1.32, "Ag": -0.52, "Zn": -0.33}, "charges_of_unlike_sites_e": {"Zn1": -0.16, "Zn2": -0.32, "Zn3": -0.37}, "mean_basin_volumes_Å3": {"Sr": 18.8, "Ag": 22.8, "Zn": 20.1}}, "structure": {"cell": {"a": 4.511, "b": 9.176, "c": 13.663}, "sites": [["Sr", "2a", 0, 0, 0], ["Sr", "4i", 0, 0, 0.2974], ["Ag", "4h", 0, 0.1985, 0.5], ["Zn", "2d", 0.5, 0, 0.5], ["Zn", "8l", 0, 0.2877, 0.1283], ["Zn", "8l", 0, 0.3522, 0.333]], "relaxed_in": "r²SCAN", "starting_structure": "a calculated one from the Alexandria database"}, "ground_state": {"method": "r²SCAN", "program": "our DFT code", "energy_above_hull_meV_per_atom": 49, "magnetic_order": "none"}, "run_times": {"this_property": ["Our DFT code, r²SCAN single point with Bader charges (14 atoms, 324 k-points): 18 s on 16 vCPUs (AMD EPYC)."]}}